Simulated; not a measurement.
{"series": "Al0.67Sc0.33N with n Ca on cation sites and n Si on cation sites, in a cell of 48 formula units, stress-free", "what_changes": "the number n", "about": "These values are gathered from the members' own records, and the series may have further members that aren't given here. A pair of members is compared in the methods that have both. The methods disagree on it if two put it in opposite orders, each by more than any stated margin, and it's otherwise too close to tell if one is within that margin. Signs are counted likewise. A percentage is null where the mean size is within the margin. Agreement between methods doesn't show that they're right.", "quantities": [{"quantity": "the rock salt phase's energy over the wurtzite phase's, in meV per formula unit", "methods_and_checks": ["DFT, from structures that the learned potential PET-MAD proposed. Each semilocal functional has its own relaxations, and any other method is a single point on those of r²SCAN+rVV10. Rock salt's cations are always quasi-random. The nearest checks against measurements follow, for r²SCAN+rVV10. The dopant's share past which rock salt is lower than wurtzite, against where it first appears in films: 33% off on 4 values (mark 25%). This missed our marks. It's 49% against 35 to 40% in AlScN, 37% against 58% in ZnMgO, and 19% against 30% in AlCrN."], "members": [{"member": "n = 0 (Al32Sc16N48)", "r²SCAN+rVV10": 101.9, "r²SCAN": 147.4, "PBEsol": 26.4, "LDA": 3.3, "HSE06": 109.0}, {"member": "n = 1 (Al30Sc16SiCaN48)", "r²SCAN+rVV10": 126.7, "r²SCAN": 172.1, "PBEsol": 51.2, "LDA": 28.2, "HSE06": 135.9}, {"member": "n = 2 (Al28Sc16Si2Ca2N48)", "r²SCAN+rVV10": 137.2, "r²SCAN": 182.4, "PBEsol": 62.8, "LDA": 39.0, "HSE06": 149.0}, {"member": "n = 4 (Al24Sc16Si4Ca4N48)", "r²SCAN+rVV10": 174.0, "r²SCAN": 217.9, "PBEsol": 99.4, "LDA": 75.4, "HSE06": 190.5}], "agreement": {"margin": 2.0, "all methods": {"on_each_member's_sign": {"agree": 4, "disagree": 0}, "on_each_pair's_order": {"agree": 6, "disagree": 0}}, "r²SCAN against r²SCAN+rVV10": {"on_each_member's_sign": {"agree": 4, "disagree": 0}, "on_each_pair's_order": {"agree": 6, "disagree": 0}, "mean_difference": 45.0, "mean_absolute_difference_as_percent_of_the_mean_size": 33.3, "mean_absolute_difference_in_changes_between_members_as_percent_of_their_mean_size": 2.2}, "PBEsol against r²SCAN+rVV10": {"on_each_member's_sign": {"agree": 4, "disagree": 0}, "on_each_pair's_order": {"agree": 6, "disagree": 0}, "mean_difference": -75.0, "mean_absolute_difference_as_percent_of_the_mean_size": 55.6, "mean_absolute_difference_in_changes_between_members_as_percent_of_their_mean_size": 1.9}, "LDA against r²SCAN+rVV10": {"on_each_member's_sign": {"agree": 4, "disagree": 0}, "on_each_pair's_order": {"agree": 6, "disagree": 0}, "mean_difference": -98.5, "mean_absolute_difference_as_percent_of_the_mean_size": 73.0, "mean_absolute_difference_in_changes_between_members_as_percent_of_their_mean_size": 0.6}, "HSE06 against r²SCAN+rVV10": {"on_each_member's_sign": {"agree": 4, "disagree": 0}, "on_each_pair's_order": {"agree": 6, "disagree": 0}, "mean_difference": 11.2, "mean_absolute_difference_as_percent_of_the_mean_size": 8.3, "mean_absolute_difference_in_changes_between_members_as_percent_of_their_mean_size": 13.6}}}, {"quantity": "the wurtzite phase's gap, in eV", "methods_and_checks": ["DFT, from structures that the learned potential PET-MAD proposed. Each semilocal functional has its own relaxations, and any other method is a single point on those of r²SCAN+rVV10. The gap counts a defect's level. The nearest checks against measurements follow. The HSE06 gap, against AlScN, AlBN, AlYN and ZnMgO films: 12% off on 13 values (mark 10%); the changes are 39% off; 7 of 8 go the right way. This missed our marks."], "members": [{"member": "n = 0 (Al32Sc16N48)", "r²SCAN+rVV10": 3.7, "r²SCAN": 3.75, "PBEsol": 3.19, "LDA": 3.14, "HSE06": 4.58}, {"member": "n = 1 (Al30Sc16SiCaN48)", "r²SCAN+rVV10": 3.78, "r²SCAN": 3.8, "PBEsol": 3.33, "LDA": 3.3, "HSE06": 4.68}, {"member": "n = 2 (Al28Sc16Si2Ca2N48)", "r²SCAN+rVV10": 3.26, "r²SCAN": 3.28, "PBEsol": 2.85, "LDA": 2.83, "HSE06": 4.15}, {"member": "n = 4 (Al24Sc16Si4Ca4N48)", "r²SCAN+rVV10": 2.54, "r²SCAN": 2.56, "PBEsol": 2.21, "LDA": 2.19, "HSE06": 3.45}], "agreement": {"margin": 0.03, "all methods": {"on_each_member's_sign": {"agree": 4, "disagree": 0}, "on_each_pair's_order": {"agree": 6, "disagree": 0}}, "r²SCAN against r²SCAN+rVV10": {"on_each_member's_sign": {"agree": 4, "disagree": 0}, "on_each_pair's_order": {"agree": 6, "disagree": 0}, "mean_difference": 0.0275, "mean_absolute_difference_as_percent_of_the_mean_size": 0.8, "mean_absolute_difference_in_changes_between_members_as_percent_of_their_mean_size": 2.2}, "PBEsol against r²SCAN+rVV10": {"on_each_member's_sign": {"agree": 4, "disagree": 0}, "on_each_pair's_order": {"agree": 6, "disagree": 0}, "mean_difference": -0.425, "mean_absolute_difference_as_percent_of_the_mean_size": 12.8, "mean_absolute_difference_in_changes_between_members_as_percent_of_their_mean_size": 13.9}, "LDA against r²SCAN+rVV10": {"on_each_member's_sign": {"agree": 4, "disagree": 0}, "on_each_pair's_order": {"agree": 6, "disagree": 0}, "mean_difference": -0.455, "mean_absolute_difference_as_percent_of_the_mean_size": 13.7, "mean_absolute_difference_in_changes_between_members_as_percent_of_their_mean_size": 16.3}, "HSE06 against r²SCAN+rVV10": {"on_each_member's_sign": {"agree": 4, "disagree": 0}, "on_each_pair's_order": {"agree": 6, "disagree": 0}, "mean_difference": 0.895, "mean_absolute_difference_as_percent_of_the_mean_size": 27.0, "mean_absolute_difference_in_changes_between_members_as_percent_of_their_mean_size": 2.4}}}, {"quantity": "the barrier to uniform reversal by the layered hexagonal structure, in meV per formula unit", "methods_and_checks": ["DFT, from structures that the learned potential PET-MAD proposed. Each semilocal functional has its own relaxations, and any other method is a single point on those of r²SCAN+rVV10. A barrier is its top over the starting state, so it leaves out the larger climb from any lower structure on the way. Barriers have no measured values. The nearest checks against measurements follow, for r²SCAN+rVV10. The steepest slope of a uniform reversal's energy against its polarisation, in stress-free cells, against alloy films' coercive fields: 4.0 times as large on 9 values (mark 50%). This missed our marks. In clamped AlScN it's 6 times. Films switch by nuclei and moving walls. That slope's relative changes, against those of coercive fields: the changes are 39% off; 12 of 14 go the right way. This met our marks."], "members": [{"member": "n = 0 (Al32Sc16N48)", "r²SCAN+rVV10": 81.8, "r²SCAN": 91.2, "PBEsol": 52.7, "LDA": 46.0, "HSE06": 80.3}, {"member": "n = 1 (Al30Sc16SiCaN48)", "r²SCAN+rVV10": 92.3, "r²SCAN": 101.5, "PBEsol": 63.9, "LDA": 57.5, "HSE06": 91.5}, {"member": "n = 2 (Al28Sc16Si2Ca2N48)", "r²SCAN+rVV10": 94.0, "r²SCAN": 103.1, "PBEsol": 66.1, "LDA": 59.1, "HSE06": 93.8}, {"member": "n = 4 (Al24Sc16Si4Ca4N48)", "r²SCAN+rVV10": 118.8, "r²SCAN": 124.3, "PBEsol": 83.0, "LDA": 75.2, "HSE06": 118.3}], "agreement": {"margin": 2.0, "all methods": {"on_each_member's_sign": {"agree": 4, "disagree": 0}, "on_each_pair's_order": {"agree": 5, "disagree": 0, "too_close_to_tell": 1}}, "r²SCAN against r²SCAN+rVV10": {"on_each_member's_sign": {"agree": 4, "disagree": 0}, "on_each_pair's_order": {"agree": 5, "disagree": 0, "too_close_to_tell": 1}, "mean_difference": 8.3, "mean_absolute_difference_as_percent_of_the_mean_size": 8.6, "mean_absolute_difference_in_changes_between_members_as_percent_of_their_mean_size": 10.5}, "PBEsol against r²SCAN+rVV10": {"on_each_member's_sign": {"agree": 4, "disagree": 0}, "on_each_pair's_order": {"agree": 5, "disagree": 0, "too_close_to_tell": 1}, "mean_difference": -30.3, "mean_absolute_difference_as_percent_of_the_mean_size": 31.3, "mean_absolute_difference_in_changes_between_members_as_percent_of_their_mean_size": 21.7}, "LDA against r²SCAN+rVV10": {"on_each_member's_sign": {"agree": 4, "disagree": 0}, "on_each_pair's_order": {"agree": 5, "disagree": 0, "too_close_to_tell": 1}, "mean_difference": -37.3, "mean_absolute_difference_as_percent_of_the_mean_size": 38.5, "mean_absolute_difference_in_changes_between_members_as_percent_of_their_mean_size": 24.2}, "HSE06 against r²SCAN+rVV10": {"on_each_member's_sign": {"agree": 4, "disagree": 0}, "on_each_pair's_order": {"agree": 5, "disagree": 0, "too_close_to_tell": 1}, "mean_difference": -0.75, "mean_absolute_difference_as_percent_of_the_mean_size": 0.8, "mean_absolute_difference_in_changes_between_members_as_percent_of_their_mean_size": 3.7}}}, {"quantity": "the barrier on the lowest free path found, in meV per formula unit", "methods_and_checks": ["DFT, from structures that the learned potential PET-MAD proposed. Each semilocal functional has its own relaxations, and any other method is a single point on those of r²SCAN+rVV10. A barrier is its top over the starting state, so it leaves out the larger climb from any lower structure on the way. On a free path the rows of atoms needn't reverse in step, so its barrier depends on the cell's size. The main method is r²SCAN+rVV10. The other methods have only the saddle that is highest in the main one. Barriers have no measured values. The nearest checks against measurements follow, for r²SCAN+rVV10. The steepest slope of a uniform reversal's energy against its polarisation, in stress-free cells, against alloy films' coercive fields: 4.0 times as large on 9 values (mark 50%). This missed our marks. In clamped AlScN it's 6 times. Films switch by nuclei and moving walls. That slope's relative changes, against those of coercive fields: the changes are 39% off; 12 of 14 go the right way. This met our marks."], "members": [{"member": "n = 0 (Al32Sc16N48)", "r²SCAN+rVV10": 60.0, "r²SCAN": 58.1, "PBEsol": 56.9, "HSE06": 56.9}, {"member": "n = 1 (Al30Sc16SiCaN48)", "r²SCAN+rVV10": 69.8, "r²SCAN": 67.2, "PBEsol": 57.6, "LDA": 58.8, "HSE06": 67.6}, {"member": "n = 2 (Al28Sc16Si2Ca2N48)", "r²SCAN+rVV10": 58.2, "r²SCAN": 54.7, "PBEsol": 56.3, "LDA": 58.2, "HSE06": 53.5}, {"member": "n = 4 (Al24Sc16Si4Ca4N48)", "r²SCAN+rVV10": 59.4, "r²SCAN": 57.5, "PBEsol": 55.9, "LDA": 54.1, "HSE06": 56.5}]}, {"quantity": "the polarisation that reverses by the layered hexagonal structure, in μC/cm²", "methods_and_checks": ["DFT, from structures that the learned potential PET-MAD proposed. Each semilocal functional has its own relaxations, and any other method is a single point on those of r²SCAN+rVV10. The nearest checks against measurements follow, for r²SCAN+rVV10. The polarisation, against the remanent one of AlScN, AlBN, AlYN, AlGdN, GaScN and ZnMgO films: 7% off on 15 values (mark 10%); the changes are 37% off; 6 of 6 go the right way. This met our marks."], "members": [{"member": "n = 0 (Al32Sc16N48)", "r²SCAN+rVV10": 110.5, "r²SCAN": 111.3, "PBEsol": 108.4, "LDA": 108.6}, {"member": "n = 1 (Al30Sc16SiCaN48)", "r²SCAN+rVV10": 110.4, "r²SCAN": 111.1, "PBEsol": 108.6, "LDA": 108.9}, {"member": "n = 2 (Al28Sc16Si2Ca2N48)", "r²SCAN+rVV10": 110.9, "r²SCAN": 111.5, "PBEsol": 109.4, "LDA": 109.8}, {"member": "n = 4 (Al24Sc16Si4Ca4N48)", "r²SCAN+rVV10": 108.3, "r²SCAN": 109.0, "PBEsol": 106.5, "LDA": 105.6}], "agreement": {"margin": 0.3, "all methods": {"on_each_member's_sign": {"agree": 4, "disagree": 0}, "on_each_pair's_order": {"agree": 4, "disagree": 0, "too_close_to_tell": 2}}, "r²SCAN against r²SCAN+rVV10": {"on_each_member's_sign": {"agree": 4, "disagree": 0}, "on_each_pair's_order": {"agree": 4, "disagree": 0, "too_close_to_tell": 2}, "mean_difference": 0.7, "mean_absolute_difference_as_percent_of_the_mean_size": 0.6, "mean_absolute_difference_in_changes_between_members_as_percent_of_their_mean_size": 7.6}, "PBEsol against r²SCAN+rVV10": {"on_each_member's_sign": {"agree": 4, "disagree": 0}, "on_each_pair's_order": {"agree": 5, "disagree": 0, "too_close_to_tell": 1}, "mean_difference": -1.8, "mean_absolute_difference_as_percent_of_the_mean_size": 1.6, "mean_absolute_difference_in_changes_between_members_as_percent_of_their_mean_size": 22.8}, "LDA against r²SCAN+rVV10": {"on_each_member's_sign": {"agree": 4, "disagree": 0}, "on_each_pair's_order": {"agree": 5, "disagree": 0, "too_close_to_tell": 1}, "mean_difference": -1.8, "mean_absolute_difference_as_percent_of_the_mean_size": 1.6, "mean_absolute_difference_in_changes_between_members_as_percent_of_their_mean_size": 65.8}}}]}